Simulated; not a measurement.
{"formula": "Ag2HP3O9", "space_group": "P-1", "property": "electric field gradients and quadrupole couplings", "method": {"name": "r²SCAN", "program": "dft", "known_error": "In our tests on 74 crystals, 83 quadrupole couplings of various elements lay typically 10% from the measured ones, and within 25% four times in five, though small ones can be far off."}, "notes": ["The gradients are for atoms at rest. Vzz is the tensor's principal value of largest size. A coupling is the size of eQVzz/h, for the isotope's tabulated quadrupole moment Q (Stone, IAEA, INDC(NDS)-0833, 2021). A site's number counts its element's sites in the structure's order.", "Our tests had no ²H. Where water or a CH₃, NH₃ or NH₄ group turns, a measured coupling is an average, and can be far smaller.", "The remaining notes are on the crystal's structure and ground state.", "r²SCAN puts Cu's and Ag's filled d levels too high, so such a compound's gap is typically 0.8 to 1.5 eV too narrow, and can close."], "caution": "Some of these results are doubtful; see the notes after them.", "structure": {"cell": {"a": 6.727, "b": 7.313, "c": 7.587, "alpha": 88.92, "beta": 101.54, "gamma": 88.13}, "sites": [["Ag", "2i", 0.0605, 0.1198, 0.3673], ["Ag", "2i", 0.3952, 0.8681, 0.6107], ["H", "2i", 0.2958, 0.4434, 0.2641], ["P", "2i", 0.0381, 0.6347, 0.2467], ["P", "2i", 0.2718, 0.8782, 0.058], ["P", "2i", 0.3971, 0.3578, 0.7361], ["O", "2i", 0.0949, 0.7288, 0.4197], ["O", "2i", 0.0874, 0.7478, 0.0824], ["O", "2i", 0.138, 0.4426, 0.2415], ["O", "2i", 0.1943, 0.3993, 0.8147], ["O", "2i", 0.228, 0.9375, 0.8656], ["O", "2i", 0.2991, 0.0155, 0.2027], ["O", "2i", 0.3574, 0.2276, 0.5859], ["O", "2i", 0.4638, 0.7369, 0.0874], ["O", "2i", 0.4834, 0.539, 0.7074]], "relaxed_in": "r²SCAN", "starting_structure": "a guess, made by putting other elements into another crystal's structure, and relaxing or resizing it with learned potentials"}, "values": {"sites": {"Ag1": {"Vzz_1e21_V_per_m2": 9.72, "asymmetry": 0.36}, "Ag2": {"Vzz_1e21_V_per_m2": -4.14, "asymmetry": 0.85}, "H": {"Vzz_1e21_V_per_m2": 1.73, "asymmetry": 0.22, "isotope": "2H", "quadrupole_coupling_size_MHz": 0.12, "highest_NQR_line_MHz": 0.096}, "P1": {"Vzz_1e21_V_per_m2": -4.8, "asymmetry": 0.45}, "P2": {"Vzz_1e21_V_per_m2": -8.55, "asymmetry": 0.57}, "P3": {"Vzz_1e21_V_per_m2": -7.96, "asymmetry": 0.43}, "O1": {"Vzz_1e21_V_per_m2": 8.75, "asymmetry": 0.25, "Vzz_axis": "towards a neighbouring P", "isotope": "17O", "quadrupole_coupling_size_MHz": 5.42, "highest_NQR_line_MHz": 1.61}, "O2": {"Vzz_1e21_V_per_m2": 13.8, "asymmetry": 0.41, "Vzz_axis": "at 23° to its shortest bond (to P)", "isotope": "17O", "quadrupole_coupling_size_MHz": 8.52, "highest_NQR_line_MHz": 2.48}, "O3": {"Vzz_1e21_V_per_m2": 10.9, "asymmetry": 0.91, "Vzz_axis": "at 41° to the line to its nearest atom, an H", "isotope": "17O", "quadrupole_coupling_size_MHz": 6.75, "highest_NQR_line_MHz": 1.81}, "O4": {"Vzz_1e21_V_per_m2": 14.1, "asymmetry": 0.31, "Vzz_axis": "along a", "isotope": "17O", "quadrupole_coupling_size_MHz": 8.75, "highest_NQR_line_MHz": 2.58}, "O5": {"Vzz_1e21_V_per_m2": 9.01, "asymmetry": 0.2, "Vzz_axis": "towards a neighbouring P", "isotope": "17O", "quadrupole_coupling_size_MHz": 5.57, "highest_NQR_line_MHz": 1.66}, "O6": {"Vzz_1e21_V_per_m2": 8.67, "asymmetry": 0.34, "Vzz_axis": "towards a neighbouring P", "isotope": "17O", "quadrupole_coupling_size_MHz": 5.37, "highest_NQR_line_MHz": 1.57}, "O7": {"Vzz_1e21_V_per_m2": 8.76, "asymmetry": 0.32, "Vzz_axis": "towards a neighbouring P", "isotope": "17O", "quadrupole_coupling_size_MHz": 5.42, "highest_NQR_line_MHz": 1.59}, "O8": {"Vzz_1e21_V_per_m2": 13.7, "asymmetry": 0.42, "Vzz_axis": "at 23° to its shortest bond (to P)", "isotope": "17O", "quadrupole_coupling_size_MHz": 8.47, "highest_NQR_line_MHz": 2.46}, "O9": {"Vzz_1e21_V_per_m2": 8.99, "asymmetry": 0.54, "Vzz_axis": "towards a neighbouring P", "isotope": "17O", "quadrupole_coupling_size_MHz": 5.56, "highest_NQR_line_MHz": 1.59}}}, "ground_state": {"method": "r²SCAN", "program": "dft", "energy_above_hull_meV_per_atom": 7, "magnetic_order": "none"}, "notes_on_the_results": {"notes": ["By Löwdin's projections, O2's p orbital along the axis of Vzz holds 1.48 electrons, and the two across it 1.81 each on average; O4's p orbital along the axis of Vzz holds 1.47 electrons, and the two across it 1.81 each on average; O8's p orbital along the axis of Vzz holds 1.48 electrons, and the two across it 1.81 each on average. These counts move charge from anions to cations, so they compare only between sites with like neighbours, and to about 0.03 electron. In our tests such counts followed large changes of a gradient, but not always those of about 10%.", "Where the asymmetry is near 1, Vzz's sign and axis say little.", "The remaining notes are on the crystal's structure and ground state.", "The crystal's relaxation moved far from the starting structure."]}, "run_times": {"this_property": ["r²SCAN single point with electric field gradients (30 atoms, 120 k-points): 23 s on 16 vCPUs (Intel Xeon).", "r²SCAN single point (30 atoms, 120 k-points): 34 s on 16 vCPUs (Intel Xeon).", "Together these used 15 vCPU-minutes."]}}